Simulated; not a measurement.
{"formula": "Np2OF8", "space_group": "Immm", "property": "refractive index and optical absorption", "method": {"name": "r²SCAN+rVV10 by independent particles, moved to HSE06's gap, without excitons, local fields, phonons or spin–orbit coupling", "program": "dft", "known_error": "We have no test on magnets, and in our tests on 54 other crystals with direct gaps over 1.2 eV, it missed the refractive index measured below the gap by 3% on average."}, "notes": ["Spin–orbit coupling, which is left out, splits a partly filled f shell, and may change the gap and this spectrum markedly.", "The onsets share the error of HSE06's gap. We have no test on such magnets, and in our tests on four magnetic dioxides of actinides HSE06 missed the measured gap by 0.3 eV on average.", "The remaining notes are on the crystal's structure and ground state.", "A partly filled 5f shell has several states in r²SCAN, and a calculation can end in one that is up to 0.1 eV per atom above the lowest, with another gap and another ranking of the magnetic orders.", "The ground state's moments on neptunium are the spins alone, without the orbital moments that spin–orbit coupling brings. The real moments on neptunium, and their order, may be quite different, or they may vanish.", "r²SCAN puts the filled 5f levels of neptunium too high and the empty ones too low, so the real gap may be much wider than r²SCAN's, as it was by 1.5 to 2 eV in our tests of three dioxides.", "With spin–orbit coupling a gap in r²SCAN+rVV10 is usually too narrow, so it needn't be nearer the real one than the gap without.", "r²SCAN+rVV10 can choose the wrong magnetic order, or give one to a crystal that really has none."], "caution": "Some of these results are doubtful; see the notes after them.", "values": {"refractive_index_at_long_wavelengths": 1.63, "electronic_permittivity": 2.67, "refractive_index_at_589_nm": 1.66, "refractive_index_at_589_nm_by_polarisation": {"along a": 1.52, "along b": 1.63, "along c": 1.8}, "birefringence_at_long_wavelengths": 0.261, "birefringence_at_589_nm": 0.281, "abbe_number": 34, "onset_of_direct_absorption_at_1_per_μm_eV": 3.83, "onset_above_band_gap_eV": 0.26, "onset_of_direct_absorption_at_10_per_μm_eV": 4.25, "direct_absorption_at_589_nm_per_μm": 0, "efficiency_of_an_ideal_solar_cell_0.5_μm_thick_by_direct_absorption_percent": 0.3}, "structure": {"cell": {"a": 4.432, "b": 7.643, "c": 11.267}, "sites": [["Np", "4i", 0, 0, 0.1805], ["O", "2a", 0, 0, 0], ["F", "4i", 0, 0, 0.3566], ["F", "4j", 0.5, 0, 0.1482], ["F", "8l", 0, 0.2664, 0.175]], "relaxed_in": "r²SCAN+rVV10", "starting_structure": "a calculated one from the Alexandria database"}, "ground_state": {"method": "r²SCAN+rVV10", "program": "dft", "energy_above_hull_meV_per_atom": 127, "magnetic_order": "antiferromagnetic"}, "notes_on_the_results": {"notes": ["Every transition is moved up by 2.26 eV, which makes the least direct gap 3.57 eV, as in HSE06. That is also its band gap.", "The transition across r²SCAN+rVV10's least direct gap is forbidden or nearly so: its Kane energy 2|p|²/m is under 0.01 eV. No transition at that point up to 3.0 eV higher has a mean Kane energy of 1 eV.", "Some polarisation reaches 1 per μm at 3.57 eV, and each has done so by 4.06 eV. But they don't all reach it at once until 5.94 eV. By axis, it is first reached at 3.57 eV along a, 4.04 eV along b and 3.81 eV along c.", "Up to 11 eV, the mean ε₂, smoothed by 0.1 eV, has 6 peaks, of which the lowest in energy and the most prominent are 0.43 at 4.3 eV, 2.2 at 6.6 eV, 3.2 at 9.2 eV and 3.4 at 9.8 eV.", "The shift exceeds the gap that it corrects, so the strength of the absorption near the edge is uncertain. Where that absorption is strong, the index is uncertain too, even at long wavelengths. In a magnet one shift for all transitions is crude, and those within an ion's own shell, which colour many such crystals, are missing. Its magnetic order, with its orbitals, has less symmetry than the given structure, and so adds to any difference between polarisations. Domains, or warmth, would average that part out. Local fields would lower the index and the absorption most for light polarised perpendicular to its chains. With Np, spin–orbit coupling could lower the edge by anything from almost nothing to about 1.2 eV, and no value from this spectrum is corrected for that. If p, d or f levels of Np form a band edge, spin–orbit coupling mixes them, which can brighten a weak or forbidden transition, though not one that parity forbids, and can shrink the spread between polarisations. r²SCAN+rVV10 misplaces the f levels of Np, so the transitions from or to them are unreliable.", "The order of its spins splits polarisations that the given structure makes alike, so the spread of the onsets is unsure, and the birefringence may owe something to that order.", "The remaining notes are on the crystal's structure and ground state.", "In its magnetic order, a distortion strains the crystal by up to 0.4% and shifts atoms by up to 0.07 Å, which is averaged out in the structure that is given."]}, "run_times": {"this_property": ["HSE06 single point with band energies, 2 runs (22 atoms, 25 k-points, bands at 5 k-points, spin-polarised): 7.5 to 9.9 min each on 16 vCPUs (Intel Xeon).", "PBEsol+U single point, 2 runs (22 atoms, 12 k-points, spin-polarised): 34 to 38 s each on 4 vCPUs.", "PBEsol+U single point (22 atoms, 12 k-points, spin-polarised): 41 s on 16 vCPUs (Intel Xeon).", "PBEsol+U search for the lowest filling of the orbitals (22 atoms, 12 k-points, spin-polarised, light settings): 5.0 min on 4 vCPUs (Intel Xeon).", "r²SCAN+rVV10 single point with independent-particle optics, 2 runs (22 atoms, 160 k-points, spin-polarised): 1.7 min (1 k-point for the optics, 78 empty bands) and 30 min (125 empty bands, k·p interpolation between the k-points) on 16 vCPUs (Intel Xeon).", "Together these used 14 vCPU-hours."]}}